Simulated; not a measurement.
{"material": "Hf0.5Zr0.5O2 with Al on 12.5% of the cation sites and W on 6.25% of the cation sites, stress-free", "series": ["Hf0.5Zr0.5O2 with 2n Al on cation sites and n W on cation sites, in a cell of 32 formula units, stress-free: the number n changes", "Fluorite oxides with 4 Al on cation sites and 2 W on cation sites, in a cell of 32 formula units, stress-free: the host changes", "Hf0.5Zr0.5O2 with 4 X on cation sites and 2 W on cation sites, in a cell of 32 formula units, stress-free: the element X changes"], "method": "Plane-wave PAW DFT in our DFT code, with static nuclei, in a neutral periodic cell of 32 formula units, Hf13Zr13Al4W2O64. Structures were searched with the learned potential PET-MAD, which also proposed the steps, and relaxed on r²SCAN+rVV10's forces at the k-point (¼, ¼, ¼). Values in r²SCAN, PBEsol and LDA are each relaxed again in that functional, on its own lattice, and HSE06's are single points on the r²SCAN+rVV10 structures. Energies, gaps and charges are taken on four k-points that include Γ, after a search for lower electronic states, which also tries spin in the main method, and in the others if the gap is narrow. A gap is between the last filled and the first empty level there, a defect's included. The smooth cutoff is centred at 570 eV, or 510 eV in HSE06. The cell's edges are free and its angles held, but for the monoclinic phase's own. The polar phase's long axis is a, its polar and spacer layers alternate along b, and its polar axis is c. Space groups are those of the pure oxides. Each phase was tested for a plateau by relaxing its atoms further, towards 0.001 eV/Å, and then its cell if they moved, and any fall of over 0.5 meV per formula unit was kept. The cations are in one fixed quasi-random arrangement. Coordinations are Hoppe's effective ones, with their weighted bond lengths. The search for the tetragonal phase leans against forms in which Hf and Zr lose their eighth bond, and of two searches for a sevenfold phase, one that keeps it whole is preferred to one that half collapses. Two cells' levels are lined up by the mean electrostatic potential at their O atoms. There is no vibrational, surface or interface energy.", "known_errors": ["The checks against measurements give mean differences, for r²SCAN+rVV10 unless another method is named. Our marks were set beforehand. A value's is in brackets, and changes between compositions or stresses have to be within 50% of their size, with 80% going the right way.", "The polar phase's lattice constants, against measured ones of HfO2 with Ce, Y or Zr and of ZrO2: 0.6% off on 16 values (mark 1%). This met our marks.", "The HSE06 gap, against a film of Hf0.5Zr0.5O2: 6% too high on 1 value (mark 10%). This met our marks.", "The tetragonal phase's energy over the monoclinic's at 0 K, against the heats of that change in hot HfO2 and ZrO2: 28% too high on 2 values (mark 30%); the change is 98% off. This missed our marks.", "Whether the dopants with which one lab found a high remanent polarisation (Y, La, Sr, Ba, Nd, Sm and Er) favour polar over monoclinic HfO2, at 6.25%, more than those with a low one (Al, Ga, In, Mg, Co and Ni): 42 of 42 pairs go the right way. This met our marks. The order within either group wasn't tested.", "Which way HfO2's phases move with more Y, Sr, Ba, Mg or Ce, against experiment: 5 of 6 go the right way. This met our marks. The wrong one is Mg's.", "Other dopants weren't checked, nor the effects of vacancies or strain.", "VASP's r²SCAN+rVV10 differs by 6% on 23 energies (of 36 meV per formula unit on average).", "In undoped crystals, on 33 energies (of 47 meV per formula unit on average), the differences from the RPA are 6% for r²SCAN+rVV10, 33% for r²SCAN, 13% for PBEsol, 35% for LDA and 50% for HSE06.", "A doped cell's stress-free phases are searched twice, the second time harder. So a lower form may remain.", "Another quasi-random arrangement of the dopants changed 84 energies between phases by 24% on average, and 28 meV per formula unit at most."], "doubts": ["Some of these results are doubtful; see the notes after them."], "energy_over_the_polar_phase_meV_per_formula_unit": {"monoclinic (P2₁/c)": {"methods_agree_on_the_sign": "yes among these, but the polar phase isn't kept in r²SCAN"}, "antipolar orthorhombic (Pbca)": {"methods_agree_on_the_sign": "yes among these, but the polar phase isn't kept in r²SCAN"}, "tetragonal (P4₂/nmc)": {"methods_agree_on_the_sign": "yes among these, but the polar phase isn't kept in r²SCAN"}, "non-polar orthorhombic (Pbcn)": {"PBEsol": -2.0, "methods_agree_on_the_sign": "too close to tell among these, but the polar phase isn't kept in r²SCAN, and there is no value in LDA"}}, "lowest_of_these": {"r²SCAN+rVV10": "monoclinic", "PBEsol": "monoclinic", "LDA": "monoclinic", "HSE06": "monoclinic"}, "r²SCAN+rVV10_over_the_polar_phase_in_two_other_quasi_random_arrangements_searched_once_meV_per_formula_unit": [{"monoclinic": -45.4, "antipolar": 27.4, "tetragonal": -17.2, "Pbcn": 6.1}, "no polar phase was found"], "changes": {"from": "Hf0.5Zr0.5O2, stress-free", "the monoclinic (P2₁/c) phase's energy over the polar phase's, in meV per formula unit": {"methods_agree_on_the_sign": "yes among these, but the polar phase isn't kept in r²SCAN"}, "the antipolar orthorhombic (Pbca) phase's energy over the polar phase's, in meV per formula unit": {"methods_agree_on_the_sign": "yes among these, but the polar phase isn't kept in r²SCAN"}, "the tetragonal (P4₂/nmc) phase's energy over the polar phase's, in meV per formula unit": {"methods_agree_on_the_sign": "yes among these, but the polar phase isn't kept in r²SCAN"}, "the non-polar orthorhombic (Pbcn) phase's energy over the polar phase's, in meV per formula unit": {"methods_agree_on_the_sign": "yes among these, but the polar phase isn't kept in r²SCAN, and there is no value in LDA"}, "the polar phase's gap, in eV": {"r²SCAN+rVV10": -1.82, "PBEsol": -1.63, "LDA": -1.83, "HSE06": -1.92, "methods_agree_on_the_sign": "yes among these, but the polar phase isn't kept in r²SCAN"}, "the polar phase's last filled and first empty levels, in eV": {"HSE06": [0.18, -1.74]}}, "phases": {"polar orthorhombic (Pca2₁)": {"search": "PET-MAD relaxed 27 starts, of which 0 kept this phase, and r²SCAN+rVV10 refined 2.", "r²SCAN+rVV10": {"a_b_c_A": [5.276, 4.984, 5.03], "volume_per_cation_site_A3": 33.07, "by_element": {"Al": {"coordination": 5.1, "bond_A": 1.928, "bader_charge_e": 2.6}, "Hf": {"coordination": 6.3, "bond_A": 2.109, "bader_charge_e": 2.73}, "Zr": {"coordination": 6.4, "bond_A": 2.13, "bader_charge_e": 2.69}, "W": {"coordination": 5.0, "bond_A": 1.884, "bader_charge_e": 3.12}, "O": {"coordination": 3.0, "bond_A": 2.068, "bader_charge_e": -1.36}}, "mean_anion_shifts_from_fluorite_A": {"tetragonal_along_a": 0.399, "polar_along_c": 0.191, "antipolar_along_c": 0.274}, "rms_shift_from_the_pure_phase_A": 0.22}, "PBEsol": {"a_b_c_A": [5.26, 4.982, 5.024]}, "LDA": {"a_b_c_A": [5.178, 4.935, 4.973]}, "gap_eV": {"r²SCAN+rVV10": 2.76, "PBEsol": 2.4, "LDA": 2.22, "HSE06": 3.8}}, "monoclinic (P2₁/c)": {"search": "PET-MAD relaxed 51 starts, of which 51 kept this phase, and r²SCAN+rVV10 refined 5.", "r²SCAN+rVV10": {"a_b_c_A": [5.316, 5.072, 5.088], "angles_deg": [90.0, 90.0, 98.6], "volume_per_cation_site_A3": 33.92, "by_element": {"Al": {"coordination": 5.0, "bond_A": 1.906, "bader_charge_e": 2.59}, "Hf": {"coordination": 6.5, "bond_A": 2.116, "bader_charge_e": 2.72}, "Zr": {"coordination": 6.4, "bond_A": 2.12, "bader_charge_e": 2.68}, "W": {"coordination": 5.5, "bond_A": 1.922, "bader_charge_e": 3.12}, "O": {"coordination": 3.1, "bond_A": 2.073, "bader_charge_e": -1.36}}}, "r²SCAN": {"a_b_c_A": [5.333, 5.087, 5.1], "angles_deg": [90.0, 90.0, 98.7]}, "PBEsol": {"a_b_c_A": [5.295, 5.068, 5.103], "angles_deg": [90.0, 90.0, 99.0]}, "LDA": {"a_b_c_A": [5.235, 5.022, 5.072], "angles_deg": [90.0, 90.0, 99.0]}, "gap_eV": {"r²SCAN+rVV10": 2.96, "r²SCAN": 3.0, "PBEsol": 2.53, "LDA": 2.47, "HSE06": 4.0}, "last_filled_and_first_empty_levels'_shifts_from_the_polar_phase_eV": {"HSE06": [0.05, 0.26]}}, "antipolar orthorhombic (Pbca)": {"search": "PET-MAD relaxed 51 starts, of which 51 kept this phase, and r²SCAN+rVV10 refined 6.", "r²SCAN+rVV10": {"a_b_c_A": [5.187, 4.962, 5.021], "volume_per_cation_site_A3": 32.31, "by_element": {"Al": {"coordination": 5.1, "bond_A": 1.95, "bader_charge_e": 2.59}, "Hf": {"coordination": 6.8, "bond_A": 2.129, "bader_charge_e": 2.73}, "Zr": {"coordination": 6.7, "bond_A": 2.137, "bader_charge_e": 2.68}, "W": {"coordination": 6.0, "bond_A": 1.95, "bader_charge_e": 3.13}, "O": {"coordination": 3.2, "bond_A": 2.09, "bader_charge_e": -1.36}}}, "r²SCAN": {"a_b_c_A": [5.198, 4.978, 5.037]}, "PBEsol": {"a_b_c_A": [5.182, 4.959, 5.014]}, "LDA": {"a_b_c_A": [5.141, 4.918, 4.971]}, "gap_eV": {"r²SCAN+rVV10": 2.68, "r²SCAN": 2.69, "PBEsol": 2.37, "LDA": 2.32, "HSE06": 3.71}, "last_filled_and_first_empty_levels'_shifts_from_the_polar_phase_eV": {"HSE06": [0.09, 0.01]}}, "tetragonal (P4₂/nmc)": {"search": "PET-MAD relaxed 67 starts, of which 66 kept this phase, and r²SCAN+rVV10 refined 5.", "r²SCAN+rVV10": {"a_b_c_A": [5.215, 5.022, 5.035], "volume_per_cation_site_A3": 32.97, "by_element": {"Al": {"coordination": 4.5, "bond_A": 1.85, "bader_charge_e": 2.59}, "Hf": {"coordination": 6.5, "bond_A": 2.124, "bader_charge_e": 2.73}, "Zr": {"coordination": 6.3, "bond_A": 2.129, "bader_charge_e": 2.69}, "W": {"coordination": 5.3, "bond_A": 1.897, "bader_charge_e": 3.13}, "O": {"coordination": 2.9, "bond_A": 2.057, "bader_charge_e": -1.36}}, "rms_shift_from_the_pure_phase_A": 0.33, "share_of_Hf_and_Zr_with_eight_bonds_of_those_that_vacancies_allow": 0.5}, "r²SCAN": {"a_b_c_A": [5.242, 5.034, 5.049]}, "PBEsol": {"a_b_c_A": [5.205, 5.021, 5.033]}, "LDA": {"a_b_c_A": [5.141, 4.982, 4.992]}, "gap_eV": {"r²SCAN+rVV10": 3.26, "r²SCAN": 3.27, "PBEsol": 2.89, "LDA": 2.87, "HSE06": 4.32}, "last_filled_and_first_empty_levels'_shifts_from_the_polar_phase_eV": {"HSE06": [-0.17, 0.36]}}, "non-polar orthorhombic (Pbcn)": {"search": "PET-MAD relaxed 51 starts, of which 51 kept this phase, and r²SCAN+rVV10 refined 2.", "r²SCAN+rVV10": {"a_b_c_A": [5.593, 4.89, 5.119], "volume_per_cation_site_A3": 35.0, "by_element": {"Al": {"coordination": 5.5, "bond_A": 1.937, "bader_charge_e": 2.6}, "Hf": {"coordination": 5.7, "bond_A": 2.071, "bader_charge_e": 2.73}, "Zr": {"coordination": 5.7, "bond_A": 2.089, "bader_charge_e": 2.69}, "W": {"coordination": 5.3, "bond_A": 1.89, "bader_charge_e": 3.16}, "O": {"coordination": 2.7, "bond_A": 2.039, "bader_charge_e": -1.36}}}, "r²SCAN": {"a_b_c_A": [5.663, 4.876, 5.149]}, "PBEsol": {"a_b_c_A": [5.621, 4.877, 5.125]}, "gap_eV": {"r²SCAN+rVV10": 2.95, "r²SCAN": 2.97, "PBEsol": 2.63, "HSE06": 3.98}, "last_filled_and_first_empty_levels'_shifts_from_the_polar_phase_eV": {"HSE06": [-0.1, 0.09]}}}, "r²SCAN+rVV10_structure_of_the_polar_phase": {"cell_A": [[10.552, 0.0, 0.0], [0.0, 9.968, 0.0], [0.0, 0.0, 10.061]], "fractional_positions": {"Al": "0.0265 0.9950 0.0028; 0.5346 0.5036 0.5116; 0.4836 0.7596 0.7668; 0.7207 0.5004 0.2689", "Hf": "0.0134 0.0070 0.4990; 0.9845 0.2368 0.7541; 0.0026 0.5052 0.5027; 0.9826 0.7514 0.2514; 0.2616 0.2350 0.5055; 0.2707 0.7340 0.4978; 0.4840 0.2449 0.7503; 0.5261 0.5182 0.9817; 0.4904 0.7387 0.2439; 0.7335 0.0044 0.7543; 0.7664 0.2497 0.0002; 0.7660 0.2456 0.5024; 0.7716 0.7419 0.0002", "Zr": "0.9765 0.2403 0.2427; 0.0194 0.5151 0.9888; 0.9818 0.7508 0.7483; 0.2311 0.0062 0.2493; 0.2363 0.9984 0.7558; 0.2595 0.2484 0.9953; 0.2427 0.5128 0.7317; 0.2764 0.7435 0.9872; 0.5146 0.0120 0.0029; 0.5122 0.9925 0.5099; 0.7376 0.0077 0.2408; 0.7333 0.5137 0.7398; 0.7546 0.7363 0.4902", "W": "0.2151 0.5020 0.2563; 0.4902 0.2491 0.2670", "O": "0.1465 0.1551 0.1344; 0.1091 0.1444 0.3803; 0.1384 0.1400 0.6307; 0.0996 0.1314 0.8856; 0.0666 0.4145 0.1782; 0.1835 0.4076 0.4170; 0.0702 0.4052 0.6694; 0.1857 0.4114 0.9163; 0.1639 0.6304 0.1256; 0.0967 0.6286 0.3679; 0.1324 0.6442 0.6157; 0.1221 0.6495 0.8687; 0.0669 0.9110 0.1644; 0.1748 0.8975 0.4146; 0.0751 0.9059 0.6681; 0.1773 0.9071 0.9285; 0.4019 0.1437 0.1382; 0.3616 0.1127 0.3760; 0.3853 0.1037 0.6276; 0.3566 0.1123 0.8824; 0.3131 0.3740 0.1808; 0.4349 0.3471 0.4142; 0.3163 0.3351 0.6745; 0.4309 0.3516 0.9230; 0.4144 0.6304 0.0952; 0.3322 0.6191 0.3266; 0.3797 0.5779 0.5746; 0.3805 0.6180 0.8435; 0.3285 0.8616 0.1568; 0.4264 0.8386 0.4157; 0.3278 0.8294 0.6715; 0.4294 0.8568 0.9081; 0.6411 0.1475 0.1265; 0.6027 0.1475 0.3686; 0.6376 0.1351 0.6214; 0.6046 0.1445 0.8756; 0.5559 0.3881 0.1787; 0.6760 0.4034 0.4230; 0.5676 0.4014 0.6648; 0.6826 0.4103 0.9153; 0.6620 0.6139 0.1241; 0.5914 0.6212 0.3689; 0.6324 0.6306 0.6102; 0.6159 0.6619 0.8637; 0.5717 0.9048 0.1716; 0.6746 0.9073 0.4187; 0.5678 0.8925 0.6784; 0.6822 0.9147 0.9348; 0.8963 0.1050 0.1072; 0.8579 0.1089 0.3692; 0.8896 0.1062 0.6207; 0.8445 0.1306 0.8592; 0.8119 0.3571 0.1805; 0.9318 0.3391 0.4246; 0.8235 0.3481 0.6687; 0.9349 0.3474 0.9276; 0.9176 0.6353 0.1056; 0.8442 0.6034 0.3567; 0.8822 0.6114 0.6167; 0.8665 0.6114 0.8675; 0.8157 0.8409 0.1779; 0.9253 0.8426 0.4255; 0.8162 0.8428 0.6707; 0.9304 0.8644 0.9188"}}, "notes_on_the_results": {"doubts": ["In r²SCAN, the polar phase relaxed to a structure nearer to the Pbcn phase. It ended 0.12 Å rms from the pure Pbcn phase, with 0 atoms over 0.7 Å from its sites, and 2% of the way to the monoclinic phase.", "The cell that is listed as tetragonal is so only on average. It has distorted with the cell's own period, and only 50% of the Hf and Zr that could have eight bonds keep them. An undistorted tetragonal phase would lie higher.", "In LDA, the Pbcn phase relaxed to a structure nearer to the polar phase. It ended 0.22 Å rms from the pure polar phase, with 0 atoms over 0.7 Å from its sites, and 27% of the way to the Pbcn phase."]}, "run_times": ["one phase's search with PET-MAD, and its r²SCAN+rVV10 relaxations in our DFT code, 20 runs (96 atoms): 151 to 675 s each on 8 vCPUs (AMD EPYC, AMD EPYC 9755, Intel Xeon).", "tighter r²SCAN+rVV10 relaxations of the phases in our DFT code, 13 runs (96 atoms): 59 to 111 s each on 8 vCPUs (AMD EPYC 9755).", "r²SCAN+rVV10 single points in our DFT code, with a search for lower electronic states and Bader charges (96 atoms): 1,541 s on 8 vCPUs (AMD EPYC 9755).", "the phases, bands and saddle relaxed again in r²SCAN, in our DFT code, with steps from PET-MAD (96 atoms): 486 s on 8 vCPUs (AMD EPYC 9755).", "tighter r²SCAN relaxations of the phases in our DFT code (96 atoms): 359 s on 8 vCPUs (AMD EPYC 9755).", "r²SCAN single points in our DFT code, with a search for lower electronic states (96 atoms): 428 s on 8 vCPUs (AMD EPYC 9755).", "the phases, bands and saddle relaxed again in PBEsol, in our DFT code, with steps from PET-MAD (96 atoms): 1,072 s on 8 vCPUs (AMD EPYC 9755).", "tighter PBEsol relaxations of the phases in our DFT code (96 atoms): 235 s on 8 vCPUs (AMD EPYC 9755).", "PBEsol single points in our DFT code, with a search for lower electronic states (96 atoms): 161 s on 8 vCPUs (AMD EPYC 9755).", "the phases, bands and saddle relaxed again in LDA, in our DFT code, with steps from PET-MAD (96 atoms): 2,864 s on 8 vCPUs (AMD EPYC 9755).", "tighter LDA relaxations of the phases in our DFT code (96 atoms): 181 s on 8 vCPUs (AMD EPYC 9755).", "LDA single points in our DFT code, with a search for lower electronic states (96 atoms): 116 s on 8 vCPUs (AMD EPYC 9755).", "HSE06 single points in our DFT code, with a search for lower electronic states, 3 runs (96 atoms): 28 to 83 s each on one H100.", "r²SCAN+rVV10 single points in our DFT code, with a search for lower electronic states, 2 runs (96 atoms): 187 to 311 s each on 8 vCPUs (AMD EPYC 9755)."]}